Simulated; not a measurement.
{"material": "amorphous Si₂₈Te₇₂", "family": "selector and phase-change alloys", "design": {"base": "Te", "second": "Si", "second_percent": 28, "third": null, "third_percent": 0, "fourth": null, "fourth_percent": 0}, "nominal_atomic_percent": {"Si": 28.0, "Te": 72.0}, "method": "One cell of this glass, which learned potentials quenched from the melt and DFT then relaxed. One cell's values scatter about the glass's. The melts were cooled under a load, which was chosen to bring six trial glasses near their measured densities. So fast a quench leaves more disorder than a real glass has, and the composition may really crystallise or unmix. VASP then calculated the cells in r²SCAN+rVV10 at one k-point, without spin. A cell counts as relaxed if no force is over 0.15 eV/Å. A learned potential proposes how the ions follow a strain or a field, and directions in which it slides are pinned. That can leave one cell's modulus a fifth too high. The moduli are Voigt's averages, an upper bound. Neighbours are counted within 0.4 Å of the sum of their covalent radii but not across four-membered rings, and their means are over the atoms. The mean bond length averages each kind of bond's median. The formation energy is from the elements' crystals and molecules, whose runs had their own cutoff and k-meshes, with no correction. The electrons' responses are plain r²SCAN's. The spectrum is of independent electrons on a finer mesh, with the empty bands raised by HSE06's shift. Tauc's line is fitted where α is 100,000 to 400,000 per cm. The index is at 1550 nm, from that spectrum alone. The index leaves out the defects' absorption, below the Tauc gap or under 0.25 eV in r²SCAN. A nearly gapless cell's index can be a fifth from the others'.", "check_against_measurements": {"summary": "Against measurements on chalcogenide films and glasses, this method's mean error, and its root-mean-square error in a change, were: density 3% low and 4% (32 cases, and 1 with no value); Young's modulus 14% low and 20% (32 cases); index 7% high and 11% (18 cases); dielectric constant κ 4% high and 24% (8 cases, and 2 with no value); Tauc gap 22% low and 29% (27 cases). Over amorphous materials of all sorts, they were 1% high and 2% for 50 bond lengths, and 1% high and 13% for 53 coordination numbers. Between like materials the Tauc gap did no better than predicting no change. There were too few cases to judge dielectric constant κ. No formation energy or thermal conductivity was compared.", "properties": {"density": {"bar": "met", "least_change_taken_as_resolved": "10%"}, "Young's modulus": {"bar": "missed, with an error in a change of 20%, against a bar of 13% and 44% for predicting no change", "least_change_taken_as_resolved": "22%"}, "refractive index": {"bar": "missed, with an error in a change of 11%, against a bar of 3.5% and 22% for predicting no change", "least_change_taken_as_resolved": "13%"}, "mean bond length": {"bar": "missed, with an error in a change of 2.7% among films, against a bar of 2% and 22% for predicting no change", "least_change_taken_as_resolved": "4%"}, "mean coordination number": {"bar": "missed, with an error in a change of 13% (15% among films), against a bar of 10% and 69% for predicting no change", "least_change_taken_as_resolved": "17%"}}, "failed": {"Tauc gap, between like materials": "an error in a change of 29%, against a bar of 9% and 24% for predicting no change"}}, "atoms_in_the_cell": {"Si": 28, "Te": 72}, "density_g_per_cm3": 4.502, "youngs_modulus_gpa": 13.028, "mean_coordination": 2.56, "mean_bond_length_angstrom": 2.563, "formation_energy_ev_per_atom": 0.016, "static_dielectric_constant": 9.701, "refractive_index": 2.838, "tauc_gap_ev": 1.435, "bulk_modulus_gpa": 11.034, "shear_modulus_gpa": 4.998, "electronic_dielectric_constant": 7.746, "hse06_gap_between_levels_at_gamma_ev": 1.427, "failures": [], "structure_from_the_learned_potential": {"cubic_cell_side_angstrom": 15.271, "positions_angstrom": {"Si": [[5.86, 13.716, 2.487], [7.372, 5.453, 3.286], [10.092, 5.401, 0.562], [7.258, 11.631, 8.212], [7.575, 2.364, 7.953], [8.155, 10.228, 11.719], [3.642, 11.693, 9.151], [14.657, 0.463, 13.539], [1.576, 5.865, 5.703], [14.339, 13.902, 12.095], [8.072, 11.875, 14.321], [7.092, 3.708, 14.71], [12.179, 9.546, 7.626], [12.459, 13.571, 5.056], [13.035, 5.998, 6.532], [8.789, 6.391, 12.411], [1.555, 6.599, 14.105], [4.208, 7.566, 3.852], [10.986, 11.25, 6.598], [6.544, 15.097, 15.091], [12.125, 1.101, 11.203], [5.074, 14.872, 8.842], [15.173, 11.147, 9.584], [12.34, 3.703, 8.614], [10.36, 3.984, 9.923], [1.993, 4.401, 11.8], [2.016, 8.835, 0.931], [14.451, 11.145, 15.229]], "Te": [[11.943, 3.752, 6.127], [6.19, 10.577, 13.265], [14.239, 2.739, 3.646], [0.257, 0.876, 5.185], [8.798, 11.329, 1.411], [12.459, 8.077, 1.568], [6.562, 7.355, 4.754], [2.813, 9.205, 5.105], [8.672, 12.178, 10.186], [0.402, 2.65, 1.197], [0.212, 13.699, 9.82], [0.481, 12.131, 13.272], [8.39, 4.733, 8.513], [6.96, 4.675, 12.376], [0.864, 6.621, 1.239], [2.879, 0.198, 7.721], [3.292, 4.793, 13.915], [4.421, 8.787, 1.658], [1.703, 0.265, 1.633], [9.817, 6.024, 2.992], [9.444, 3.018, 0.02], [9.53, 0.741, 7.82], [6.835, 11.584, 3.329], [10.088, 10.714, 13.282], [13.383, 1.44, 9.025], [5.45, 1.862, 14.106], [14.675, 6.841, 4.808], [5.937, 5.197, 1.205], [6.026, 1.71, 9.87], [15.212, 5.808, 12.353], [4.586, 13.374, 10.781], [11.544, 9.037, 9.974], [7.935, 7.973, 10.589], [4.726, 13.403, 0.24], [13.764, 5.778, 8.94], [3.223, 5.228, 3.914], [13.204, 2.46, 13.029], [3.918, 1.528, 2.766], [9.026, 7.388, 14.701], [8.599, 10.384, 6.501], [1.018, 3.699, 6.844], [11.701, 11.326, 4.179], [9.7, 1.786, 11.003], [11.334, 0.289, 4.005], [2.328, 8.966, 13.705], [4.188, 14.495, 4.202], [8.981, 14.912, 5.281], [11.849, 13.931, 11.79], [1.861, 0.993, 13.666], [13.881, 15.072, 0.634], [3.493, 3.615, 8.076], [13.451, 8.968, 14.403], [14.844, 13.612, 4.31], [2.597, 7.521, 7.314], [3.332, 5.583, 9.989], [11.932, 13.38, 7.543], [12.634, 5.525, 0.52], [8.229, 3.404, 4.438], [11.152, 7.649, 6.292], [11.081, 5.516, 11.8], [7.583, 0.233, 2.066], [2.465, 12.735, 7.143], [5.396, 9.977, 8.551], [1.824, 2.009, 11.058], [2.095, 10.054, 10.228], [13.537, 10.423, 11.365], [14.645, 10.077, 7.339], [8.233, 14.245, 13.46], [0.758, 10.815, 1.914], [12.518, 12.625, 0.499], [6.379, 13.677, 7.015], [6.104, 2.404, 5.911]]}}, "structure_relaxed_by_dft": {"cubic_cell_side_angstrom": 15.437, "positions_angstrom": {"Si": [[5.992, 14.031, 2.525], [7.495, 5.533, 3.29], [10.266, 5.613, 0.571], [7.328, 11.755, 8.293], [7.658, 2.434, 7.933], [8.244, 10.408, 11.849], [3.65, 11.824, 9.23], [14.83, 0.424, 13.657], [1.517, 5.859, 5.894], [14.522, 14.007, 12.232], [8.197, 12.024, 14.548], [7.158, 3.932, 14.857], [12.291, 9.671, 7.794], [12.516, 13.714, 5.081], [13.137, 6.063, 6.694], [8.887, 6.588, 12.553], [1.706, 6.567, 14.196], [4.176, 7.549, 4.002], [11.085, 11.343, 6.729], [6.714, 15.362, 15.21], [12.229, 1.054, 11.316], [5.098, 15.014, 8.823], [15.326, 11.244, 9.736], [12.377, 3.665, 8.736], [10.407, 3.945, 10.07], [2.126, 4.295, 11.89], [2.064, 8.881, 0.943], [14.602, 11.198, 15.327]], "Te": [[12.019, 3.835, 6.238], [6.316, 10.721, 13.461], [14.246, 2.76, 3.625], [0.128, 0.973, 5.215], [8.962, 11.547, 1.471], [12.837, 8.084, 1.633], [6.556, 7.33, 4.828], [2.825, 9.168, 5.336], [8.699, 12.354, 10.283], [0.306, 2.651, 1.218], [0.233, 13.804, 9.956], [0.497, 12.221, 13.41], [8.444, 4.751, 8.691], [6.804, 5.206, 12.671], [0.962, 6.618, 1.152], [2.844, 0.124, 7.757], [3.249, 4.573, 14.141], [4.407, 8.881, 1.876], [1.663, 0.316, 1.635], [9.853, 6.387, 2.944], [9.526, 3.277, 15.388], [9.591, 0.8, 7.704], [6.978, 11.902, 3.377], [10.199, 10.942, 13.372], [13.433, 1.402, 9.107], [5.846, 1.935, 13.978], [14.813, 6.915, 5.011], [5.981, 5.274, 1.267], [6.084, 1.696, 9.811], [0.193, 5.937, 12.289], [4.601, 13.557, 10.806], [11.718, 9.154, 10.164], [8.131, 8.172, 10.678], [4.885, 13.691, 0.263], [13.784, 5.758, 9.11], [3.14, 5.236, 4.055], [13.379, 2.421, 13.105], [3.886, 1.598, 2.764], [9.329, 7.621, 14.807], [8.682, 10.46, 6.626], [0.934, 3.713, 7.08], [11.813, 11.4, 4.308], [9.79, 1.733, 11.134], [11.355, 0.205, 3.957], [2.489, 8.961, 13.896], [4.299, 14.787, 4.249], [9.009, 15.005, 5.258], [12.024, 14.031, 11.892], [1.87, 0.949, 13.808], [14.04, 15.176, 0.594], [3.475, 3.409, 8.119], [13.595, 9.004, 14.53], [14.91, 13.847, 4.361], [2.595, 7.466, 7.518], [3.585, 5.337, 10.091], [11.979, 13.532, 7.581], [12.816, 5.536, 0.594], [8.423, 3.521, 4.427], [11.257, 7.726, 6.517], [11.097, 5.552, 11.907], [7.684, 0.397, 2.032], [2.491, 12.839, 7.196], [5.442, 10.129, 8.641], [1.867, 1.896, 11.169], [2.121, 10.162, 10.308], [13.721, 10.516, 11.564], [14.778, 10.117, 7.532], [8.409, 14.38, 13.664], [0.771, 10.88, 1.838], [12.69, 12.714, 0.461], [6.427, 13.771, 7.038], [6.234, 2.673, 5.893]]}}, "run_times": ["melt and quench on a learned NEP in LAMMPS, and an anneal on PET-MAD-S 1.6, 6 runs (100 atoms): 1,005 to 1,084 s each on 4 vCPUs (AMD EPYC).", "r²SCAN+rVV10 relaxation in VASP, 6 runs (100 atoms): 510 to 3,386 s each on 16 vCPUs (AMD EPYC, Intel Xeon).", "r²SCAN response to a field in VASP, 4 runs (100 atoms): 1,635 to 4,879 s each on 16 vCPUs (AMD EPYC).", "r²SCAN+rVV10 force constants in VASP, 4 runs (100 atoms): 566 to 1,253 s each on 16 vCPUs (AMD EPYC, Intel Xeon).", "r²SCAN+rVV10 elastic constants in VASP, 6 runs (100 atoms): 865 to 1,482 s each on 16 vCPUs (AMD EPYC).", "HSE06 levels in VASP, 4 runs (100 atoms): 156 to 208 s each on 16 vCPUs (AMD EPYC).", "r²SCAN optical spectrum in VASP, 4 runs (100 atoms): 378 to 2,152 s each on 16 vCPUs (AMD EPYC, Intel Xeon)."]}